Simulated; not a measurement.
{"material": "amorphous Al₀.₈Er₀.₂O₁.₅ on SiGe₃", "family": "amorphous insulators on silicon, germanium and other cubic channels", "design": {"channel": "SiGe3", "host": "Al", "guest": "Er", "share": 0.2, "nitrogen": 0}, "what": "one periodic stack of amorphous Al₀.₈Er₀.₂O₁.₅ and SiGe₃(001), with two interfaces", "formula": "Al45Er11Ge64O100Si24", "method": "A stack is periodic, with two abrupt interfaces on SiGe₃(001), and has no native oxide, interlayer, hydrogen or fixed charge. The insulator has just enough extra anions to take the electrons of the faces' cut bonds. The channel is an unstrained, ordered cell of eight atoms, and not a random alloy. The insulator was melted and quenched between the faces by the learned potential PET-MAD, with every mass set to 25 u, under restraints that keep the channel whole, its back bonds free of anions, the anions apart and the film unpolarised. Then r²SCAN relaxed it for up to about eight steps at one k-point, with the channel's inner planes held, and lined up the two sides by the potentials at their atoms. The insulator's edges are medians over 6 cells of the glass alone, which PET-MAD quenched and r²SCAN relaxed. They are from PBE0 with 1/ε∞ of exact exchange, in one snapshot of PET-MAD's zero-point and 300 K vibrations. The channel's edges are HSE06's at r²SCAN's lattice, with the valence edge raised as spin–orbit coupling raises r²SCAN's. The code is our DFT code, but for the channel's lattice and spin–orbit shift and the glass's ε∞, which are VASP's.", "check_against_measurements": {"summary": "This method failed its check, against internal photoemission from one group on 12 channels and photoemission from seven groups on silicon. Between channels, a change in the insulator's conduction edge over the channel's valence edge was 0.68 eV off (root mean square), where 0.5 was allowed and predicting no change gives 0.70. A change of insulator was 0.69 eV off for electrons, against 0.64, and 0.87 for holes, against 0.92. Without silica, both were about twice as far off as predicting no change. Against internal photoemission, the conduction edges of insulators other than silica lay 0.5 eV too low on silicon, on average, and 0.5 eV too high on germanium. Barriers for holes were 0.7 eV too high on average, and Al₂O₃'s and HfO₂'s on silicon 0.9 to 2.3 eV too high. Nine of the alloy channels weren't compared, SiGe among them. The channel's gap, which the barrier for electrons subtracts, is unchecked, as are the density, the permittivity and the bonds.", "properties": {}}, "known_limit": "Where our DFT code holds a lanthanide's 4f shell in the core, it uses pslibrary's PAW files with an added f projector. That projector was set by agreement with VASP, so a repeat in VASP isn't wholly independent.", "caveats": ["The potential feels no long-range field, and it sets where the ions near the interface end up, and so the interface's dipole. Melting eight pairs again in r²SCAN moved their mean barriers by up to 0.7 eV, and the standard errors leave that out.", "A stack has a gap if r²SCAN gives it over 0.3 eV at its one k-point. The others are averaged in, and the mean is unsound if they are the majority.", "The learned potential treated Er as Y. DFT has Er with its 4f shell in the core, so the edges leave out any 4f levels.", "By our own rule, a cell is partly crystallised if its cations' strongest Bragg peak is over half a perfect crystal's. Glassy ones have 0.15 to 0.4 of it, and some lie between.", "The hybrid's gaps of these glasses can miss those of real films by about 2 eV either way. Silica's is 9.9 eV against a measured 8.9 (Afanas'ev and Stesmans, 2000)."], "this_stack": {"electron_barrier_ev": 1.675, "hole_barrier_ev": 4.345, "r2scan_gap_at_one_k_point_ev": 0.695}, "mean_of_all_stacks": {"electron_barrier_ev": 2.297, "hole_barrier_ev": 3.719, "percent_with_a_gap": 90.0}, "partly_crystallised": false, "strongest_bragg_peak_of_the_cations": 0.168, "mean_atom_of_the_channel_faces": {"bonds_to_insulator_anions": 2.062, "bonds_to_insulator_cations": 0.125, "bonds_along_the_face": 0.0, "share_with_under_four_bonds": 0.0}, "largest_force_left_ev_angstrom": 0.137, "quench_ps": 13.8, "structure_from_learned_potential": {"lattice_angstrom": [[11.229, 0.0, 0.0], [0.0, 11.229, 0.0], [0.0, 0.0, 31.829]], "sites_fractional": [["Ge", 0.9862, 0.98, 0.4376], ["Ge", 0.2671, 0.2783, 0.4479], ["Ge", 0.977, 0.4623, 0.4364], ["Ge", 0.2652, 0.7704, 0.4425], ["Ge", 0.4876, 0.9702, 0.4451], ["Ge", 0.7501, 0.263, 0.4365], ["Ge", 0.4956, 0.4775, 0.4449], ["Ge", 0.7724, 0.777, 0.4445], ["Ge", 0.3697, 0.1217, 0.4039], ["Ge", 0.3739, 0.6181, 0.4013], ["Ge", 0.8638, 0.1151, 0.3958], ["Ge", 0.8693, 0.6212, 0.3991], ["Si", 0.1312, 0.3691, 0.396], ["Si", 0.1333, 0.8794, 0.3954], ["Si", 0.6227, 0.38, 0.3936], ["Si", 0.6298, 0.8762, 0.3971], ["Si", 0.2519, 0.0042, 0.3539], ["Si", 0.2492, 0.4998, 0.3544], ["Si", 0.744, 0.9965, 0.3517], ["Si", 0.7476, 0.5023, 0.3527], ["Ge", 0.9994, 0.2446, 0.3543], ["Ge", 0.0022, 0.7488, 0.3552], ["Ge", 0.4966, 0.2458, 0.3553], ["Ge", 0.5004, 0.7465, 0.3557], ["Ge", 0.1264, 0.1236, 0.3087], ["Ge", 0.3736, 0.3764, 0.3087], ["Ge", 0.1264, 0.6236, 0.3087], ["Ge", 0.3736, 0.8764, 0.3087], ["Ge", 0.6264, 0.1236, 0.3087], ["Ge", 0.8736, 0.3764, 0.3087], ["Ge", 0.6264, 0.6236, 0.3087], ["Ge", 0.8736, 0.8764, 0.3087], ["Ge", 0.0014, 0.9986, 0.2636], ["Ge", 0.2486, 0.2514, 0.2636], ["Ge", 0.0014, 0.4986, 0.2636], ["Ge", 0.2486, 0.7514, 0.2636], ["Ge", 0.5014, 0.9986, 0.2636], ["Ge", 0.7486, 0.2514, 0.2636], ["Ge", 0.5014, 0.4986, 0.2636], ["Ge", 0.7486, 0.7514, 0.2636], ["Ge", 0.3736, 0.1236, 0.2195], ["Ge", 0.3736, 0.6236, 0.2195], ["Ge", 0.8736, 0.1236, 0.2195], ["Ge", 0.8736, 0.6236, 0.2195], ["Si", 0.1264, 0.3764, 0.2195], ["Si", 0.1264, 0.8764, 0.2195], ["Si", 0.6264, 0.3764, 0.2195], ["Si", 0.6264, 0.8764, 0.2195], ["Si", 0.2486, 0.9986, 0.1764], ["Si", 0.2486, 0.4986, 0.1764], ["Si", 0.7486, 0.9986, 0.1764], ["Si", 0.7486, 0.4986, 0.1764], ["Ge", 0.0014, 0.2514, 0.1764], ["Ge", 0.0014, 0.7514, 0.1764], ["Ge", 0.5014, 0.2514, 0.1764], ["Ge", 0.5014, 0.7514, 0.1764], ["Ge", 0.1264, 0.1236, 0.1323], ["Ge", 0.3736, 0.3764, 0.1323], ["Ge", 0.1264, 0.6236, 0.1323], ["Ge", 0.3736, 0.8764, 0.1323], ["Ge", 0.6264, 0.1236, 0.1323], ["Ge", 0.8736, 0.3764, 0.1323], ["Ge", 0.6264, 0.6236, 0.1323], ["Ge", 0.8736, 0.8764, 0.1323], ["Ge", 0.0025, 0.9971, 0.0875], ["Ge", 0.2558, 0.25, 0.0868], ["Ge", 0.006, 0.4995, 0.0869], ["Ge", 0.2552, 0.7471, 0.0874], ["Ge", 0.5108, 0.9991, 0.0847], ["Ge", 0.7523, 0.248, 0.0859], ["Ge", 0.5059, 0.4958, 0.0859], ["Ge", 0.7443, 0.7615, 0.0883], ["Ge", 0.3968, 0.1385, 0.0409], ["Ge", 0.3797, 0.6238, 0.0423], ["Ge", 0.8537, 0.0973, 0.042], ["Ge", 0.8857, 0.6447, 0.0495], ["Si", 0.139, 0.3809, 0.0433], ["Si", 0.1432, 0.8822, 0.046], ["Si", 0.643, 0.3821, 0.0408], ["Si", 0.6525, 0.8988, 0.0387], ["Si", 0.252, 0.0235, 0.0064], ["Si", 0.2816, 0.4816, 0.9981], ["Si", 0.8069, 0.9539, 0.9722], ["Si", 0.7542, 0.5359, 0.0082], ["Ge", 0.0142, 0.2242, 0.0129], ["Ge", 0.0023, 0.7785, 0.0031], ["Ge", 0.5077, 0.2878, 0.9876], ["Ge", 0.5292, 0.7479, 0.0055], ["Al", 0.3747, 0.2063, 0.7134], ["O", 0.1853, 0.413, 0.7771], ["O", 0.4663, 0.1269, 0.6119], ["Al", 0.8575, 0.3416, 0.5693], ["O", 0.6661, 0.2265, 0.481], ["O", 0.4835, 0.9002, 0.5808], ["O", 0.006, 0.8074, 0.7587], ["Al", 0.3497, 0.8553, 0.6015], ["O", 0.0323, 0.5452, 0.7237], ["O", 0.6394, 0.6227, 0.9958], ["O", 0.0203, 0.614, 0.6449], ["Er", 0.5177, 0.938, 0.7519], ["O", 0.0153, 0.702, 0.9556], ["Er", 0.6907, 0.6719, 0.9282], ["O", 0.2894, 0.2269, 0.668], ["Al", 0.5511, 0.6486, 0.8455], ["O", 0.8122, 0.6184, 0.7501], ["Er", 0.6536, 0.395, 0.8708], ["Al", 0.2344, 0.0245, 0.7752], ["O", 0.0183, 0.5033, 0.4871], ["Al", 0.8883, 0.2607, 0.8404], ["Al", 0.9586, 0.6562, 0.7575], ["O", 0.8472, 0.6185, 0.8865], ["Al", 0.3151, 0.013, 0.9126], ["Al", 0.0204, 0.6203, 0.5859], ["Er", 0.5392, 0.7663, 0.5295], ["O", 0.4003, 0.8229, 0.7118], ["Er", 0.3581, 0.3194, 0.8771], ["O", 0.755, 0.8375, 0.9517], ["O", 0.67, 0.6967, 0.8089], ["O", 0.1683, 0.6133, 0.5701], ["O", 0.0194, 0.9046, 0.6696], ["O", 0.5728, 0.5587, 0.8929], ["Al", 0.7478, 0.3068, 0.6612], ["O", 0.9936, 0.7892, 0.5971], ["O", 0.709, 0.8831, 0.5934], ["Er", 0.3884, 0.5478, 0.5887], ["O", 0.2647, 0.4936, 0.8689], ["Al", 0.3267, 0.8357, 0.835], ["O", 0.3087, 0.9684, 0.9644], ["O", 0.3729, 0.8912, 0.8846], ["Al", 0.0265, 0.9367, 0.7231], ["Al", 0.462, 0.7239, 0.6742], ["O", 0.6194, 0.7908, 0.8749], ["O", 0.7906, 0.4662, 0.8256], ["O", 0.5358, 0.3803, 0.5741], ["O", 0.0256, 0.4987, 0.8986], ["Al", 0.5869, 0.0076, 0.5996], ["Al", 0.9669, 0.7671, 0.6496], ["O", 0.7613, 0.2942, 0.6076], ["Er", 0.2527, 0.5873, 0.8097], ["O", 0.1159, 0.9997, 0.8139], ["Al", 0.9279, 0.5175, 0.8505], ["O", 0.9048, 0.8566, 0.4617], ["Al", 0.2611, 0.8662, 0.6918], ["O", 0.5628, 0.5264, 0.4915], ["O", 0.9922, 0.2343, 0.9529], ["O", 0.4914, 0.5692, 0.6779], ["Al", 0.735, 0.8273, 0.8325], ["O", 0.6524, 0.0066, 0.6572], ["O", 0.2053, 0.3171, 0.921], ["Al", 0.9339, 0.0975, 0.5196], ["Al", 0.1387, 0.1902, 0.9388], ["O", 0.1854, 0.9566, 0.7291], ["O", 0.7721, 0.4401, 0.5359], ["O", 0.9917, 0.3693, 0.8293], ["Al", 0.224, 0.7241, 0.5371], ["O", 0.5516, 0.995, 0.4951], ["Al", 0.0367, 0.852, 0.8137], ["Al", 0.55, 0.1396, 0.8995], ["Al", 0.5215, 0.8699, 0.9094], ["O", 0.6384, 0.1268, 0.5664], ["O", 0.0326, 0.074, 0.4777], ["O", 0.3968, 0.8469, 0.4643], ["O", 0.8213, 0.7577, 0.6666], ["O", 0.1783, 0.778, 0.8265], ["O", 0.2785, 0.1676, 0.7568], ["O", 0.4643, 0.083, 0.7059], ["O", 0.7806, 0.1992, 0.6999], ["O", 0.8665, 0.3585, 0.4543], ["O", 0.7967, 0.0295, 0.5091], ["Al", 0.1359, 0.5948, 0.6819], ["O", 0.8213, 0.5233, 0.962], ["Al", 0.7075, 0.5517, 0.7878], ["O", 0.9767, 0.4522, 0.5725], ["O", 0.1824, 0.7342, 0.6928], ["O", 0.8056, 0.0716, 0.9431], ["O", 0.1669, 0.0689, 0.9039], ["O", 0.8922, 0.8417, 0.8337], ["O", 0.3866, 0.375, 0.4625], ["Al", 0.1723, 0.4707, 0.9122], ["O", 0.9684, 0.1477, 0.8697], ["O", 0.55, 0.2817, 0.9283], ["O", 0.5797, 0.6122, 0.5704], ["Al", 0.7092, 0.8571, 0.6484], ["O", 0.3727, 0.6784, 0.5387], ["O", 0.8156, 0.4413, 0.6763], ["O", 0.4092, 0.7043, 0.8307], ["O", 0.4268, 0.3488, 0.7272], ["O", 0.2617, 0.3901, 0.5998], ["O", 0.6069, 0.7741, 0.679], ["O", 0.9722, 0.9958, 0.558], ["O", 0.8148, 0.1902, 0.7982], ["Er", 0.0974, 0.9642, 0.6028], ["O", 0.2279, 0.8574, 0.5681], ["Al", 0.5793, 0.2481, 0.5998], ["O", 0.5641, 0.5013, 0.8189], ["O", 0.3919, 0.1375, 0.8955], ["Er", 0.699, 0.5946, 0.6931], ["Al", 0.6602, 0.0989, 0.5118], ["Al", 0.1128, 0.1108, 0.8533], ["Al", 0.3185, 0.1182, 0.6271], ["Al", 0.8834, 0.1804, 0.9176], ["O", 0.6118, 0.1853, 0.85], ["O", 0.5975, 0.2595, 0.6595], ["Al", 0.2095, 0.3551, 0.6494], ["O", 0.2098, 0.5377, 0.9595], ["O", 0.6309, 0.1037, 0.7523], ["O", 0.2531, 0.4888, 0.6788], ["O", 0.8127, 0.293, 0.8888], ["O", 0.4054, 0.3403, 0.8099], ["Al", 0.9074, 0.5181, 0.5242], ["O", 0.3595, 0.9475, 0.796], ["Al", 0.9385, 0.5905, 0.931], ["O", 0.3835, 0.5518, 0.7588], ["O", 0.9584, 0.06, 0.7422], ["O", 0.6617, 0.9518, 0.8103], ["O", 0.1915, 0.1413, 0.596], ["Al", 0.6186, 0.4822, 0.5418], ["O", 0.7128, 0.7613, 0.4956], ["O", 0.509, 0.7662, 0.9503], ["O", 0.2894, 0.9557, 0.6434], ["O", 0.9516, 0.332, 0.743], ["Al", 0.0322, 0.4236, 0.7792], ["O", 0.2134, 0.2182, 0.8364], ["O", 0.3874, 0.3936, 0.9809], ["Al", 0.2675, 0.2891, 0.7913], ["O", 0.1553, 0.1319, 0.9907], ["Al", 0.4905, 0.4374, 0.7744], ["O", 0.946, 0.2365, 0.5441], ["Al", 0.6773, 0.1081, 0.8053], ["Al", 0.8755, 0.1873, 0.7439], ["Er", 0.1375, 0.3015, 0.5551], ["O", 0.9413, 0.9233, 0.9884], ["Al", 0.6232, 0.1293, 0.6942], ["O", 0.0121, 0.5785, 0.8038], ["Al", 0.3864, 0.4922, 0.7077], ["O", 0.3748, 0.7232, 0.6293], ["Er", 0.8525, 0.8471, 0.5434], ["O", 0.627, 0.4812, 0.7459], ["O", 0.0599, 0.357, 0.6608], ["Al", 0.9609, 0.4182, 0.6949], ["O", 0.5713, 0.007, 0.9231], ["O", 0.9091, 0.6569, 0.5457], ["O", 0.2085, 0.2566, 0.4972], ["O", 0.176, 0.742, 0.4859]]}, "structure_after_r2scan": {"lattice_angstrom": [[11.229, 0.0, 0.0], [0.0, 11.229, 0.0], [0.0, 0.0, 31.829]], "sites_fractional": [["Ge", 0.9803, 0.9716, 0.4384], ["Ge", 0.2633, 0.274, 0.4454], ["Ge", 0.9832, 0.4698, 0.4359], ["Ge", 0.2593, 0.7669, 0.4379], ["Ge", 0.4771, 0.9666, 0.4419], ["Ge", 0.7513, 0.2706, 0.4407], ["Ge", 0.4899, 0.4754, 0.4438], ["Ge", 0.7613, 0.7724, 0.4422], ["Ge", 0.365, 0.1188, 0.4022], ["Ge", 0.3721, 0.6163, 0.3999], ["Ge", 0.864, 0.1184, 0.3989], ["Ge", 0.8673, 0.621, 0.3988], ["Si", 0.1293, 0.3684, 0.395], ["Si", 0.128, 0.8796, 0.3942], ["Si", 0.6233, 0.3779, 0.3949], ["Si", 0.6256, 0.8782, 0.3961], ["Si", 0.2486, 0.0028, 0.3526], ["Si", 0.2483, 0.4981, 0.3532], ["Si", 0.7451, 1.0, 0.3523], ["Si", 0.747, 0.4997, 0.3526], ["Ge", 0.9976, 0.2434, 0.354], ["Ge", 0.9991, 0.7482, 0.3541], ["Ge", 0.4964, 0.245, 0.3551], ["Ge", 0.4998, 0.7459, 0.3546], ["Ge", 0.1264, 0.1236, 0.3087], ["Ge", 0.3736, 0.3764, 0.3087], ["Ge", 0.1264, 0.6236, 0.3087], ["Ge", 0.3736, 0.8764, 0.3087], ["Ge", 0.6264, 0.1236, 0.3087], ["Ge", 0.8736, 0.3764, 0.3087], ["Ge", 0.6264, 0.6236, 0.3087], ["Ge", 0.8736, 0.8764, 0.3087], ["Ge", 0.0014, 0.9986, 0.2636], ["Ge", 0.2486, 0.2514, 0.2636], ["Ge", 0.0014, 0.4986, 0.2636], ["Ge", 0.2486, 0.7514, 0.2636], ["Ge", 0.5014, 0.9986, 0.2636], ["Ge", 0.7486, 0.2514, 0.2636], ["Ge", 0.5014, 0.4986, 0.2636], ["Ge", 0.7486, 0.7514, 0.2636], ["Ge", 0.3736, 0.1236, 0.2195], ["Ge", 0.3736, 0.6236, 0.2195], ["Ge", 0.8736, 0.1236, 0.2195], ["Ge", 0.8736, 0.6236, 0.2195], ["Si", 0.1264, 0.3764, 0.2195], ["Si", 0.1264, 0.8764, 0.2195], ["Si", 0.6264, 0.3764, 0.2195], ["Si", 0.6264, 0.8764, 0.2195], ["Si", 0.2486, 0.9986, 0.1764], ["Si", 0.2486, 0.4986, 0.1764], ["Si", 0.7486, 0.9986, 0.1764], ["Si", 0.7486, 0.4986, 0.1764], ["Ge", 0.0014, 0.2514, 0.1764], ["Ge", 0.0014, 0.7514, 0.1764], ["Ge", 0.5014, 0.2514, 0.1764], ["Ge", 0.5014, 0.7514, 0.1764], ["Ge", 0.1264, 0.1236, 0.1323], ["Ge", 0.3736, 0.3764, 0.1323], ["Ge", 0.1264, 0.6236, 0.1323], ["Ge", 0.3736, 0.8764, 0.1323], ["Ge", 0.6264, 0.1236, 0.1323], ["Ge", 0.8736, 0.3764, 0.1323], ["Ge", 0.6264, 0.6236, 0.1323], ["Ge", 0.8736, 0.8764, 0.1323], ["Ge", 0.0006, 0.9979, 0.0876], ["Ge", 0.2533, 0.2494, 0.0862], ["Ge", 0.0054, 0.4967, 0.087], ["Ge", 0.2509, 0.7466, 0.0869], ["Ge", 0.5109, 0.9997, 0.083], ["Ge", 0.7524, 0.2483, 0.0867], ["Ge", 0.5012, 0.4949, 0.0848], ["Ge", 0.7448, 0.7598, 0.0869], ["Ge", 0.3845, 0.1288, 0.0391], ["Ge", 0.3639, 0.6133, 0.0404], ["Ge", 0.8414, 0.0891, 0.0435], ["Ge", 0.8788, 0.6329, 0.048], ["Si", 0.1275, 0.3705, 0.0412], ["Si", 0.1286, 0.873, 0.0444], ["Si", 0.6341, 0.3729, 0.0396], ["Si", 0.6443, 0.8894, 0.0343], ["Si", 0.2375, 0.0126, 0.0052], ["Si", 0.2657, 0.469, 0.9953], ["Si", 0.7719, 0.9238, 0.9697], ["Si", 0.7413, 0.5284, 0.0071], ["Ge", 0.9977, 0.2094, 0.0131], ["Ge", 0.9853, 0.7678, 0.0001], ["Ge", 0.4905, 0.2767, 0.9862], ["Ge", 0.5133, 0.7347, 0.0042], ["Al", 0.3433, 0.1755, 0.7102], ["O", 0.1516, 0.3831, 0.7755], ["O", 0.4381, 0.0956, 0.6076], ["Al", 0.8411, 0.3221, 0.5687], ["O", 0.6691, 0.2258, 0.4846], ["O", 0.4612, 0.868, 0.5775], ["O", 0.9765, 0.7761, 0.7547], ["Al", 0.3256, 0.8248, 0.5972], ["O", 0.9987, 0.5203, 0.7181], ["O", 0.6267, 0.6136, 0.9943], ["O", 0.0038, 0.5879, 0.638], ["Er", 0.4828, 0.9144, 0.7509], ["O", 0.9977, 0.6936, 0.9516], ["Er", 0.6636, 0.6463, 0.9256], ["O", 0.2602, 0.1955, 0.6641], ["Al", 0.5181, 0.6167, 0.8438], ["O", 0.7781, 0.5881, 0.7475], ["Er", 0.6231, 0.3669, 0.8693], ["Al", 0.2009, 0.9935, 0.7727], ["O", 0.0267, 0.496, 0.4873], ["Al", 0.8554, 0.2284, 0.8402], ["Al", 0.9256, 0.6254, 0.7536], ["O", 0.8193, 0.5979, 0.8834], ["Al", 0.2895, 0.99, 0.9101], ["Al", 0.0018, 0.5928, 0.578], ["Er", 0.5332, 0.7263, 0.5321], ["O", 0.3824, 0.7987, 0.707], ["Er", 0.3211, 0.2892, 0.8725], ["O", 0.7385, 0.8121, 0.9417], ["O", 0.6342, 0.6648, 0.8061], ["O", 0.1534, 0.591, 0.564], ["O", 0.0021, 0.8687, 0.6648], ["O", 0.5489, 0.5298, 0.891], ["Al", 0.7233, 0.274, 0.6587], ["O", 0.9697, 0.7603, 0.5908], ["O", 0.6853, 0.8468, 0.5873], ["Er", 0.3536, 0.5239, 0.5834], ["O", 0.2368, 0.4655, 0.8648], ["Al", 0.2935, 0.8045, 0.8331], ["O", 0.292, 0.9574, 0.9628], ["O", 0.3408, 0.8639, 0.8823], ["Al", 0.0003, 0.9034, 0.7185], ["Al", 0.4347, 0.6913, 0.6699], ["O", 0.5858, 0.7597, 0.8718], ["O", 0.758, 0.4392, 0.8247], ["O", 0.5098, 0.3474, 0.5706], ["O", 0.002, 0.4855, 0.8958], ["Al", 0.5621, 0.9772, 0.5958], ["Al", 0.9414, 0.7357, 0.6433], ["O", 0.7461, 0.2688, 0.6059], ["Er", 0.2206, 0.5578, 0.807], ["O", 0.0825, 0.9704, 0.8115], ["Al", 0.8965, 0.4912, 0.8492], ["O", 0.8966, 0.8453, 0.4604], ["Al", 0.2379, 0.836, 0.6887], ["O", 0.5504, 0.5193, 0.493], ["O", 0.966, 0.2107, 0.952], ["O", 0.4594, 0.5378, 0.6773], ["Al", 0.6999, 0.7956, 0.8295], ["O", 0.6242, 0.9704, 0.6527], ["O", 0.1765, 0.2952, 0.9182], ["Al", 0.9124, 0.0739, 0.5204], ["Al", 0.1111, 0.1681, 0.937], ["O", 0.1588, 0.9238, 0.7261], ["O", 0.7521, 0.4191, 0.537], ["O", 0.9576, 0.3392, 0.8295], ["Al", 0.2077, 0.7032, 0.5309], ["O", 0.5281, 0.0074, 0.4913], ["Al", 0.0033, 0.8216, 0.81], ["Al", 0.5229, 0.1153, 0.8968], ["Al", 0.4916, 0.8415, 0.9063], ["O", 0.6188, 0.1, 0.5657], ["O", 0.0217, 0.0561, 0.4817], ["O", 0.3881, 0.8423, 0.4598], ["O", 0.7985, 0.7271, 0.6625], ["O", 0.1455, 0.747, 0.8227], ["O", 0.2454, 0.1359, 0.7535], ["O", 0.4356, 0.0536, 0.7035], ["O", 0.7535, 0.1657, 0.6974], ["O", 0.8556, 0.3845, 0.4601], ["O", 0.7773, 0.0104, 0.5059], ["Al", 0.1084, 0.5665, 0.6783], ["O", 0.804, 0.5158, 0.9602], ["Al", 0.6748, 0.5211, 0.7859], ["O", 0.9631, 0.4282, 0.5667], ["O", 0.1686, 0.6992, 0.6913], ["O", 0.7707, 0.0508, 0.9449], ["O", 0.1401, 0.0452, 0.9024], ["O", 0.8574, 0.8109, 0.8285], ["O", 0.3839, 0.3684, 0.4598], ["Al", 0.1477, 0.4503, 0.9097], ["O", 0.9363, 0.1169, 0.8697], ["O", 0.5256, 0.2565, 0.9264], ["O", 0.5532, 0.5778, 0.5729], ["Al", 0.6836, 0.8204, 0.6426], ["O", 0.3568, 0.6594, 0.5351], ["O", 0.7845, 0.4105, 0.6758], ["O", 0.375, 0.6723, 0.829], ["O", 0.3939, 0.3176, 0.7247], ["O", 0.2308, 0.3642, 0.5969], ["O", 0.5823, 0.7308, 0.67], ["O", 0.942, 0.9711, 0.559], ["O", 0.7884, 0.1571, 0.7962], ["Er", 0.0749, 0.9334, 0.5993], ["O", 0.2042, 0.8332, 0.5637], ["Al", 0.5491, 0.2164, 0.5973], ["O", 0.53, 0.4675, 0.8177], ["O", 0.3652, 0.1132, 0.8909], ["Er", 0.6663, 0.5599, 0.6915], ["Al", 0.6466, 0.0897, 0.5105], ["Al", 0.0801, 0.0802, 0.8521], ["Al", 0.2906, 0.0876, 0.6232], ["Al", 0.8529, 0.1548, 0.9187], ["O", 0.5848, 0.1598, 0.8468], ["O", 0.5733, 0.2245, 0.6556], ["Al", 0.1772, 0.324, 0.6462], ["O", 0.1941, 0.5199, 0.9555], ["O", 0.6047, 0.0708, 0.7491], ["O", 0.2203, 0.4546, 0.6768], ["O", 0.7812, 0.2652, 0.8881], ["O", 0.3726, 0.3051, 0.8068], ["Al", 0.8888, 0.4859, 0.5155], ["O", 0.326, 0.916, 0.7934], ["Al", 0.9169, 0.5835, 0.9274], ["O", 0.3494, 0.5191, 0.7575], ["O", 0.9328, 0.0285, 0.7373], ["O", 0.6259, 0.9212, 0.8075], ["O", 0.1655, 0.1109, 0.5912], ["Al", 0.5978, 0.4525, 0.5422], ["O", 0.6935, 0.7521, 0.4921], ["O", 0.4881, 0.7424, 0.9485], ["O", 0.2637, 0.9249, 0.6397], ["O", 0.9225, 0.3017, 0.7417], ["Al", 0.9991, 0.3906, 0.7796], ["O", 0.1785, 0.1885, 0.8334], ["O", 0.3731, 0.383, 0.9777], ["Al", 0.2343, 0.2578, 0.7878], ["O", 0.1382, 0.118, 0.9892], ["Al", 0.4578, 0.405, 0.7726], ["O", 0.9268, 0.2153, 0.5424], ["Al", 0.6482, 0.0777, 0.8026], ["Al", 0.8481, 0.1547, 0.7416], ["Er", 0.1175, 0.273, 0.5506], ["O", 0.9078, 0.9043, 0.9876], ["Al", 0.5962, 0.0942, 0.6906], ["O", 0.9779, 0.5461, 0.8001], ["Al", 0.3523, 0.4617, 0.7061], ["O", 0.3461, 0.6912, 0.6249], ["Er", 0.834, 0.8203, 0.5394], ["O", 0.5939, 0.4503, 0.7444], ["O", 0.0274, 0.3229, 0.6585], ["Al", 0.9315, 0.3875, 0.6932], ["O", 0.5415, 0.9794, 0.9181], ["O", 0.8879, 0.6286, 0.5376], ["O", 0.2017, 0.2499, 0.4942], ["O", 0.1666, 0.7303, 0.4797]]}, "definitions": "The barrier for holes is the channel's valence edge less the insulator's, and that for electrons is the insulator's conduction edge less the channel's. By our own rule, the glass's valence edge passes over one filled level for every 20 anions, which in oxides usually puts it 0.2 to 0.7 eV under the highest, and with nitrogen can put it further. Its conduction edge passes over up to as many empty levels that are spread over fewer than ten atoms.", "run_times": ["r²SCAN and HSE06 on the channel's crystal in our DFT code (8 atoms): 227 s on 16 vCPUs (AMD EPYC).", "melt, quench and vibrations of the glass with PET-MAD, 6 runs (115 atoms): 2,138 to 3,420 s each on 4 vCPUs (AMD EPYC).", "r²SCAN relaxation of the glass in our DFT code, 6 runs (115 atoms): 118 to 234 s each on 16 vCPUs (AMD EPYC, Intel Xeon).", "levels of the glass in our DFT code, once with HSE06 and twice with dielectric-dependent PBE0, 6 runs (115 atoms): 159 to 412 s each on 16 vCPUs (AMD EPYC, Intel Xeon).", "melt and quench of the insulator on the channel with PET-MAD, 10 runs (244 atoms): 983 to 1,603 s each on 16 vCPUs (AMD EPYC, Intel Xeon).", "r²SCAN relaxation of the stack in our DFT code, 10 runs (244 atoms): 220 to 540 s each on 16 vCPUs (AMD EPYC, Intel Xeon)."]}